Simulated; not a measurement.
{"material": "amorphous B₇₁N₂₉ at 2.612 g/cm³", "family": "covalent amorphous films", "design": {"base": "B", "second": "N", "second_percent": 29, "third": null, "third_percent": 0, "fourth": null, "fourth_percent": 0, "packing": 85}, "method": "VASP, version 6.6.1. Learned potentials (NEP89, and with Si also a NEP fitted to PBEsol) cool six melts of 100 to 155 atoms at the design's density, with springs that keep H₂, N₂ and O₂ from forming, and with Si also keep O from bonding to C or H. Each melt is cooled at four rates, and PET-MAD anneals the lowest in energy of those with no crystallites or stacked layers, so a design can end amorphous only because it was cooled faster. r²SCAN+rVV10 (PAW, one k-point) relaxes each glass's atoms at 0 K, and gives its stresses under strains of 1.5%, in which the potential proposes how the ions follow. Directions in which it slides are pinned, which can raise a modulus and lower κ, and a cell over 1.6 times as stiff as the median is left out. On four cells, r²SCAN gives the spectrum of independent electrons, whose empty bands are raised by HSE06's shift, and a finite field gives ε∞ and the Born charges, for κ. Where those miss their sum rule by over 0.015 e an atom the field is run again, and one that stays over 0.1 is left out. The index is from that ε∞, with the spectrum's dispersion. A cell has no ε∞ where its r²SCAN gap at the field's one k-point is under 0.25 eV, or where ε∞ differs by over 1.4 times between axes, is over 20, or lies far above its own spectrum's sum. Each cell's numbers of atoms are rounded so that it has an even number of electrons. The random starts are fixed, so a design always gives the same cells, and designs a point or two apart often share some.", "check_against_measurements": {"summary": "Against measurements on deposited films, at their measured densities, this method's mean error, and its root-mean-square error in a change, were: Young's modulus 15% high and 31% (9 cases, and 4 with no value); index 31% high and 76% (10 cases, and 7 with no value); dielectric constant κ 4% low and 23% (13 cases, and 1 with no value). Over amorphous materials of all sorts, they were 1% high and 2% for 50 bond lengths, and 1% high and 13% for 53 coordination numbers. The index did no better than predicting no change. No formation energy or thermal conductivity was compared.", "properties": {"Young's modulus": {"bar": "missed, with an error in a change of 31%, against a bar of 22% and 143% for predicting no change", "least_change_taken_as_resolved": "37%"}, "dielectric constant κ": {"bar": "missed, with an error in a change of 23%, against a bar of 15% and 40% for predicting no change", "least_change_taken_as_resolved": "27%"}, "mean bond length": {"bar": "missed, with an error in a change of 2.7% among films, against a bar of 2% and 22% for predicting no change", "least_change_taken_as_resolved": "4%"}, "mean coordination number": {"bar": "missed, with an error in a change of 13% (15% among films), against a bar of 10% and 69% for predicting no change", "least_change_taken_as_resolved": "17%"}}, "failed": {"refractive index": "an error in a change of 76%, against a bar of 3.5% and 18% for predicting no change"}}, "no_result": "Too few cells gave a relaxed glass. 4 of the 6 melts ended with crystallites or stacked layers, and are left out. Cell 4 gave no response to a field. The electrons didn't reach self-consistency.", "run_times": ["melt and quenches on learned NEPs in LAMMPS, and an anneal on PET-MAD-S 1.6, 6 runs (100 atoms): 5,625 to 5,762 s each on 4 vCPUs (AMD EPYC).", "r²SCAN+rVV10 relaxation in VASP, 2 runs (100 atoms): 402 to 1,267 s each on 16 vCPUs (AMD EPYC).", "a step, with no result: 3,089 s on 16 vCPUs (AMD EPYC).", "r²SCAN+rVV10 elastic constants in VASP, 2 runs (100 atoms): 773 to 1,282 s each on 16 vCPUs (AMD EPYC).", "HSE06 levels in VASP (100 atoms): 71 s on 16 vCPUs (Intel Xeon).", "r²SCAN optical spectrum in VASP (100 atoms): 178 s on 16 vCPUs (Intel Xeon)."]}